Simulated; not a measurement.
{"property": "migration barrier of a dopant or an impurity", "host": "Nb", "host_structure": "bcc", "guest": "Ge", "defect": "Ge on a site of Nb, paired with a vacancy of Nb", "definition": "The highest point of the lowest path that was found on which the guest can travel without end in at least one direction, counted from the defect's lowest form (a form is a relaxed local minimum). As for diffusion in equilibrium, the path needn't pass through that form, though a guest that starts there has to get out of it first. Only paths on which the vacancy stays within 4.7 Å of the guest's site count, so the path has any way that the vacancy needs round the guest as well as their exchange. It leaves out the energy to form the vacancy.", "method": "Plane-wave PAW DFT in our DFT code, on the host's r²SCAN lattice, with the supercell fixed and all atoms free. Forms were relaxed from many starts and joined by climbing-image elastic bands, in r²SCAN at 420 eV, in 128 sites with 2×2×2 k-points. In all it took 8 relaxations and 10 bands in r²SCAN. r²SCAN's barrier is from single points on the deciding structures, at 520 eV with 4×4×4 k-points. It has no spin polarisation. There is no zero-point, thermal, spin–orbit or added dispersion term.", "known_errors": "r²SCAN missed 10 measured activation energies of solutes in Cu and Al by 0.23 eV on average (at worst 0.56 too low). No other host was checked. The search can miss a lower form or path. A second one, with other random starts and twice the effort, moved 3 of 97 barriers by over 0.1 eV. VASP, on the same structures, came within 0.02 eV of 18 r²SCAN barriers of closed-shell defects in hosts with a gap, on average, and 0.11 at worst.", "migration_barrier_eV": {"r2SCAN": 0.77}, "r2SCAN_barrier_is_for_travel": "in all three dimensions", "highest_hop_in_which_the_guest_moves": {"top_over_the_lowest_form_eV": {"r2SCAN": 0.77}, "top_over_its_own_lower_end_in_r2SCAN_as_relaxed_eV": 0.63}, "diffusion_by_thermal_vacancies": {"about": "The activation energy is the formation energy, less the binding (positive if they attract), plus the migration barrier, all in r²SCAN.", "r2SCAN_vacancy_formation_eV": 2.82, "r2SCAN_binding_of_the_lowest_pair_eV": 0.47, "r2SCAN_activation_energy_eV": 3.12}, "directions": {"about": "These are r²SCAN's as relaxed, and those by extent count from form A. Directions and planes are in the conventional cell, and stand for their equivalents, which together may span more dimensions than one path does. All but the lowest had a lighter search, and so are upper bounds.", "r2SCAN_barriers_by_extent_of_travel_eV": {"in all three dimensions": 0.79}}, "path": {"about": "Structures and energies here are r²SCAN's as relaxed, before the final single points, and energies count from form A. A letter stands for all of a form's copies by symmetry, and a hop may be taken either way. Up to five of the lowest forms are listed, with those on the path. Other atoms than those named may lie well off their sites.", "forms": {"A": {"r2SCAN_energy_eV": 0.0, "is": "Ge on a site of Nb, with a site of Nb empty 3.3 Å from its own. Nearest to the guest are 8 Nb at 2.81 to 2.86 Å and 5 Nb at 3.11 to 3.24 Å."}, "B": {"r2SCAN_energy_eV": 0.16, "is": "Ge on a site of Nb, with a site of Nb empty 2.9 Å from its own. Nearest to the guest are 7 Nb at 2.85 to 2.91 Å and 6 Nb at 3.12 to 3.32 Å."}, "C": {"r2SCAN_energy_eV": 0.51, "is": "Ge on a site of Nb, with a site of Nb empty 4.7 Å from its own. Nearest to the guest are 8 Nb at 2.85 to 2.90 Å and 6 Nb at 3.21 to 3.33 Å."}}, "hops": [{"hop": 1, "between": ["B", "A"], "largest_moves": "Nb by 2.5 Å", "r2SCAN_energies_along_it_eV": [0.16, 0.21, 0.42, 0.62, 0.36, 0.04, 0.0]}, {"hop": 2, "between": ["B", "B"], "largest_moves": "Ge by 2.7 Å", "r2SCAN_energies_along_it_eV": [0.16, 0.3, 0.65, 0.79, 0.76, 0.48, 0.25, 0.16], "is_the_highest": true}], "a_sequence_of_hops_that_repeats": [1, 2, 1], "at_the_highest_saddle": "Nearest to the guest are 6 Nb at 2.76 Å."}, "r2SCAN_as_relaxed_by_sites_in_the_supercell_eV": {"128": 0.79}, "structures": {"about": "The cells are the host's r²SCAN ones. The atoms are those within 4.5 Å of the guest, in Å from it, as r²SCAN relaxed them. The saddle needn't lie beside the lowest form.", "space_group": "Im-3m (229)", "conventional_cell_ang": [[3.303, 0.0, 0.0], [0.0, 3.303, 0.0], [0.0, 0.0, 3.303]], "supercell_ang": [[0.0, 13.213, 0.0], [13.213, 0.0, 0.0], [0.0, 0.0, -13.213]], "lowest_form": ["Ge 0.00 0.00 0.00", "Nb -1.51 1.67 -1.67", "Nb -1.51 1.67 1.67", "Nb -1.51 -1.67 1.67", "Nb -1.51 -1.67 -1.67", "Nb 1.86 1.53 1.53", "Nb 1.86 -1.53 1.53", "Nb 1.86 1.53 -1.53", "Nb 1.86 -1.53 -1.53", "Nb -3.11 0.00 0.00", "Nb 0.13 3.23 0.00", "Nb 0.13 0.00 3.23", "Nb 0.14 0.00 -3.23", "Nb 0.13 -3.24 0.00"], "highest_saddle": ["Ge 0.00 0.00 0.00", "Nb -0.81 2.51 0.81", "Nb 0.81 0.81 2.51", "Nb 0.81 -2.51 -0.81", "Nb -2.51 0.81 -0.81", "Nb 2.51 -0.81 0.81", "Nb -0.81 -0.81 -2.51", "Nb -2.39 0.78 2.39", "Nb 0.78 -2.39 2.39", "Nb -2.39 -2.39 -0.78", "Nb -0.78 2.39 -2.39", "Nb 2.39 2.39 0.78", "Nb 2.39 -0.78 -2.39", "Nb -2.37 -2.37 2.37", "Nb 2.37 2.37 -2.37", "Nb -0.79 -0.79 4.17", "Nb -0.79 -4.17 0.79", "Nb -4.17 -0.79 0.79", "Nb 4.17 0.79 -0.79", "Nb 0.79 4.17 -0.79", "Nb 0.79 0.79 -4.17"]}, "warnings_in_any_run_including_those_set_aside": {"cutoff_below_recommended": "The cutoff of 420 eV is below the recommended 500 eV."}, "run_times": ["a stretch of the search, which is many r²SCAN relaxations and elastic bands, in our DFT code, 2 runs (127 atoms): 1,209 to 6,025 s each on 32 vCPUs (AMD EPYC).", "r²SCAN single point, at the higher cutoff and on the finer mesh, in our DFT code, 4 runs (127 atoms): 399 to 491 s each on 16 vCPUs (AMD EPYC).", "r²SCAN relaxation and single point of a cell without the pair, in our DFT code, 3 runs (127 to 128 atoms): 572 to 787 s each on 16 vCPUs (AMD EPYC)."]}